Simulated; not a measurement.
{"formula": "ZnF2", "space_group": "Pbcn", "property": "electronic permittivity and Born charges", "method": {"name": "HSE06 perturbation theory, with the ions held, on the structure from r²SCAN", "program": "dft", "known_error": "In our tests of HSE06 on 19 crystals without moments, the electronic permittivity was typically 2% from the measured one, and at worst 35% too low."}, "notes": ["The indices and the reflectance, at normal incidence, hold well below the gap and above the vibrations, and the polarisability is by Clausius and Mossotti's relation. A single permittivity is a mean over directions, and the single index and the reflectance follow from the mean electronic permittivity. The principal indices are listed lowest first, and the birefringence is their spread.", "Tensors have x along a and y in the plane of a and b, and a Born tensor is that of the atom at its site's listed position, with a row for each direction of the field.", "The structure's stability wasn't tested in HSE06.", "The remaining notes are on the crystal's structure and ground state.", "The gap of a halide in r²SCAN is typically 25 to 35% too narrow, by our tests."], "values": {"electronic_permittivity": 2.32, "refractive_index": 1.52, "principal_refractive_indices": [1.517, 1.523, 1.534], "birefringence": 0.017, "reflectance_below_the_gap": 0.043, "electronic_polarisability_Å3_per_formula_unit": 2.48, "electronic_permittivity_tensor": [[2.3, 0, 0], [0, 2.32, 0], [0, 0, 2.35]], "born_charges_e": [{"site": "Zn", "mean": 2.31, "tensor": [[2.26, 0, -0.07], [0, 2.3, 0], [-0.04, 0, 2.36]]}, {"site": "F", "mean": -1.15, "tensor": [[-1.13, -0.31, -0.24], [-0.33, -1.15, 0.01], [-0.22, 0.04, -1.18]]}]}, "measured": ["Measured on ZnF2 (rutile, P42/mnm): refractive index 1.497 (single crystal)."], "structure": {"cell": {"a": 4.675, "b": 5.659, "c": 5.138}, "sites": [["Zn", "4c", 0, 0.162, 0.25], ["F", "8d", 0.2315, 0.1121, 0.5804]], "relaxed_in": "r²SCAN", "starting_structure": "a calculated one from the Materials Project"}, "ground_state": {"method": "r²SCAN", "program": "dft", "energy_above_hull_meV_per_atom": 0, "magnetic_order": "none"}, "run_times": {"this_property": ["HSE06 single point (12 atoms, 3×3×3 k-mesh): 8 s on 16 vCPUs (AMD EPYC).", "HSE06 DFPT permittivity and Born charges with their ground state (12 atoms, 3×3×3 k-mesh): 2.7 min on 16 vCPUs (AMD EPYC).", "Together these used 46 vCPU-minutes."]}}